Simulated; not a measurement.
{"formula": "Eu3VO6", "space_group": "Cmc2_1", "property": "plasma frequency and Fermi velocity", "method": {"name": "r²SCAN", "program": "The DFT code and BoltzTraP2 26.3.1", "known_error": "In our tests on 28 metals, its plasma frequencies missed the measured ones by 13% in the median and were mostly too high, most of all in the magnets Fe and FeSn, at 1.7 and 2.6 times the measured."}, "notes": ["BoltzTraP2 interpolated the bands from 305 irreducible k-points. The sums over the Fermi surface are at 300 K, without spin–orbit coupling. The plasma frequency is Drude's, unscreened. All electrons are taken to have one mean free path λ, which isn't calculated. Correlations that make electrons heavier are left out.", "r²SCAN puts europium's filled 4f states too high, so the real crystal may be a semiconductor, with no Fermi surface.", "These are the figures of the magnetic order that is given, and can change much with that order.", "The remaining notes are on the crystal's structure and ground state.", "r²SCAN can make the volume of a compound of divalent Eu 5% too small. It also binds trivalent Eu too weakly, by about 0.6 eV for each Eu atom beyond its usual error, in our test against measurement.", "r²SCAN can choose the wrong magnetic order in a metal."], "caution": "The crystal's structure or ground state is in some doubt; see the notes after the results.", "values": {"plasma_frequency_eV": 0.43, "rms_fermi_velocity_1e5_m_per_s": 0.33, "resistivity_times_mean_free_path_1e-16_ohm_m2": 96.8, "lowest_plasma_frequency_eV": 0.22, "highest_plasma_frequency_eV": 0.64, "resistivity_times_mean_free_path_along_best_axis_1e-16_ohm_m2": 47.1, "resistivity_times_mean_free_path_along_worst_axis_1e-16_ohm_m2": 346, "spin_polarisation_of_current_percent": 100}, "structure": {"cell": {"a": 9.215, "b": 11.691, "c": 5.65}, "sites": [["Eu", "4a", 0, 0.0985, 0], ["Eu", "8b", 0.1976, 0.3994, 0.0296], ["V", "4a", 0, 0.3073, 0.5724], ["O", "4a", 0, 0.2922, 0.2646], ["O", "4a", 0, 0.4494, 0.6687], ["O", "8b", 0.1472, 0.245, 0.7129], ["O", "8b", 0.1595, 0.011, 0.2667]], "relaxed_in": "r²SCAN", "starting_structure": "a guess, made by putting other elements into another crystal's structure, and relaxing or resizing it with learned potentials"}, "ground_state": {"method": "r²SCAN", "program": "dft", "energy_above_hull_meV_per_atom": 0, "magnetic_order": "ferromagnetic"}, "notes_on_the_results": {"notes": ["The plasma frequency is 0.64 eV along c, 0.31 along a and 0.22 along b, with a root mean square of 0.43.", "The resistivity times λ is 47.1 × 10⁻¹⁶ Ω m² along c, 145 along a and 346 along b, with a harmonic mean of 96.8.", "The mean plasma frequency is 0.43 eV for the majority spin and 0.00 eV for the minority spin, which add in squares. In these sums the two spins have 1.02 and 0.00 states per eV and atom. With one relaxation time, the current's spin polarisation is 100%, in favour of the majority spin.", "The remaining notes are on the crystal's structure and ground state.", "Its Eu has a moment of about 6 μB, which marks it as trivalent, or nearly so. The real trivalent ion has no moment in its ground state, since its orbital moment, which is left out here, cancels its spin. r²SCAN also puts its one empty majority-spin 4f level at or just above the Fermi level, which closes any real gap or makes it far too narrow.", "r²SCAN puts europium's filled 4f states too high, which often closes a gap, and then makes its magnetic order unreliable. In that functional the crystal's electrons nearly fill whole bands, so the real one may well be a semiconductor."]}, "run_times": {"this_property": ["r²SCAN single point with band energies, 5 runs (20 atoms, 288 k-points, spin-polarised): from 1.7 min (bands at 48 k-points) to 4.3 min (bands at 320 k-points) on 16 vCPUs (Intel Xeon), summing to 14 min.", "BoltzTraP2, band interpolation and Boltzmann transport, 3 runs (20 atoms, 26 bands): from 5 s (48 irreducible k-points) to 7 s (305 irreducible k-points) on 4 vCPUs (AMD EPYC), summing to 17 s.", "Together these used 3.7 vCPU-hours."]}}